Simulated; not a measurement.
{"formula": "La2PdZn4Ga3", "space_group": "P-4m2", "property": "relaxed structure and formation energy", "method": {"name": "r²SCAN", "program": "dft", "known_error": "On alloys and other crystals with few anions or none in our tests, it missed measured formation enthalpies by 0.05 eV per atom and volumes by 1.5% on average. Its competing phases and elements may have used any of our builds. Put on one zero, their energies agreed within 0.13 meV per atom in nine of ten, but about one magnetic run in fifty ended in another state."}, "notes": ["A learned potential took the relaxation's first steps, and DFT finished it. No distortion of lower symmetry was looked for, except any that an order of spins or orbitals brings, so the crystal may be unstable against one.", "The hull is built from a list of measured and predicted phases of these elements, in the same method. Most of those were relaxed by a learned potential and then loosely by DFT, which in a few left the potential's cell as it was.", "In our tests the cohesive energies of 22 transition metals missed by 0.4 eV per atom on average, and a compound carries its elements' errors in proportion.", "The states at the Fermi level are averaged over about 0.1 eV.", "A label such as Zn1 counts that element's sites, in the structure's order.", "Our list of phases has no other structure of this formula, so none was compared."], "structure": {"cell": {"a": 4.364, "c": 10.221}, "sites": [["La", "2g", 0, 0.5, 0.2483], ["Pd", "1a", 0, 0, 0], ["Zn", "1c", 0.5, 0.5, 0.5], ["Zn", "1d", 0, 0, 0.5], ["Zn", "2g", 0, 0.5, 0.8751], ["Ga", "1b", 0.5, 0.5, 0], ["Ga", "2g", 0, 0.5, 0.6333]], "relaxed_in": "r²SCAN", "before_relaxation": {"source": "a calculated one from the Alexandria database", "space_group": "P-4m2", "cell": {"a": 4.356, "c": 10.48}, "sites": [["La", "2g", 0, 0.5, 0.2474], ["Pd", "1a", 0, 0, 0], ["Zn", "1c", 0.5, 0.5, 0.5], ["Zn", "1d", 0, 0, 0.5], ["Zn", "2g", 0, 0.5, 0.8704], ["Ga", "1b", 0.5, 0.5, 0], ["Ga", "2g", 0, 0.5, 0.6336]]}}, "values": {"formation_energy_eV_per_atom": -0.589, "energy_above_hull_meV_per_atom": 34, "cohesive_energy_eV_per_atom": 3.23, "band_gap_eV": 0.0, "states_at_fermi_level_per_eV_per_atom": 0.39, "unenhanced_sommerfeld_coefficient_mJ_per_K2_per_mol_of_atoms": 0.92, "density_g_per_cm3": 7.29, "volume_Å3_per_atom": 19.46, "magnetic_order": "none", "dimensions_of_bonding": 3, "is_polar": false, "nearest_neighbours_Å": {"Zn–Ga": 2.47, "Pd–Zn": 2.53, "La–Ga": 3.31}, "neighbours": {"La": "6 Ga (4 at 3.31 and 2 at 3.35 Å), 8 Zn (4 at 3.33 and 4 at 3.37 Å) and 2 Pd at 3.35 Å", "Pd": "4 Zn at 2.53 Å, 4 Ga at 3.09 Å and 4 La at 3.35 Å", "Zn1 and Zn2": "4 Ga at 2.57 Å, 4 Zn at 3.09 Å and 4 La at 3.37 Å [distorted cuboctahedron]", "Zn3": "3 Ga (1 at 2.47 and 2 at 2.53 Å), 2 Pd at 2.53 Å and 4 La at 3.33 Å", "Ga1": "4 Zn at 2.53 Å, 4 Pd at 3.09 Å and 4 La at 3.35 Å [distorted cuboctahedron]", "Ga2": "5 Zn (1 at 2.47 and 4 at 2.57 Å) and 4 La at 3.31 Å"}, "lowest_mixture_of_other_formulas": [{"formula": "LaZn2Ga2", "space_group": "I4/mmm", "share_of_atoms": 0.625, "formation_energy_eV_per_atom": -0.59, "structure_is_from": "Alexandria"}, {"formula": "LaPd2Zn3", "space_group": "P6/mmm", "share_of_atoms": 0.3, "formation_energy_eV_per_atom": -0.64, "structure_is_by_analogy": true}, {"formula": "LaGa2", "space_group": "P6/mmm", "share_of_atoms": 0.075, "formation_energy_eV_per_atom": -0.819, "structure_is_from": "the Materials Project"}], "energy_above_that_mixture_meV_per_atom": 34}, "notes_on_the_results": {"notes": ["The formation energy is relative to double hcp La, fcc Pd (ferromagnetic in r²SCAN, unlike the real metal; the moments lower that metal by about 10 meV per Pd atom), hcp Zn and α-Ga.", "No lower state came from starting with parallel or opposed spins."]}, "run_times": {"relaxation_and_ground_state": ["The learned potential PET-MAD, first guess at the structure, which DFT may not use (10 atoms): 11 s on 4 vCPUs (AMD EPYC).", "r²SCAN single point, 8 runs (10 atoms): from 12 s (192 k-points, light settings) to 31 s (192 k-points, spin-polarised, light settings) on 4 vCPUs (AMD EPYC), summing to 2.6 min.", "r²SCAN single point, 4 runs (20 atoms, spin-polarised, light settings): from 20 s (98 k-points) to 30 s (96 k-points) on 16 vCPUs (AMD EPYC), summing to 95 s.", "r²SCAN relaxation (10 atoms, 196 k-points, 6 steps): 34 s on 4 vCPUs (AMD EPYC).", "r²SCAN single point with band energies (10 atoms, 256 k-points, bands at 115 k-points): 15 s on 16 vCPUs (AMD EPYC).", "Together these used 43 vCPU-minutes."]}}